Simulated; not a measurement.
{"formula": "OsAs2", "space_group": "Pnnm", "property": "an insulator's quasiparticle gap, with spin–orbit coupling", "method": {"name": "G₀W₀ with spin–orbit coupling, starting from the crystal as relaxed in r²SCAN", "program": "dft", "run_in": "G₀W₀ with spin–orbit coupling", "as_run": ["G₀W₀ from r²SCAN, by the DFT code, on the structure that r²SCAN relaxed in the DFT code, with the screening's full dependence on frequency and without phonons. Each band edge is then moved as spin–orbit coupling moves it in r²SCAN."], "by_quantity": ["band gap, least direct gap: G₀W₀ from r²SCAN, plus r²SCAN's shift by spin–orbit coupling"], "in_general": "One step of many-body perturbation theory corrects the band edges, usually r²SCAN's. With elements beyond Ni, each then moves as spin–orbit coupling moves it in r²SCAN. Excitons and phonons are left out. On 23 heavy-atom crystals it missed measured gaps by 0.2 eV on average and 0.9 at worst, mostly too wide. Beyond those, CsF's was 0.8 too narrow. Copper's filled d levels make gaps about 1 eV too narrow, probably partly because our basis is incomplete. The DFT code calculates the quasiparticle levels, and r²SCAN's with and without the coupling. Our own scripts extrapolate the first in plane waves and k-points, interpolate them onto the crystal's denser bands, and add the coupling's effect.", "caveats": ["No parameter was fitted to measurement, but r²SCAN is G₀W₀'s usual start here because it came nearest to measured gaps in tests, which may have included this crystal."]}, "notes": ["G₀W₀ from r²SCAN, by the DFT code, on the structure that r²SCAN relaxed in the DFT code, with the screening's full dependence on frequency and without phonons. Each band edge is then moved as spin–orbit coupling moves it in r²SCAN."], "caution": "Some of these results are doubtful; see the notes after them.", "values": {"band_gap_by_G₀W₀_plus_r²SCAN's_shift_by_spin–orbit_coupling_in_eV": 0.95, "least_direct_gap_by_G₀W₀_plus_r²SCAN's_shift_by_spin–orbit_coupling_in_eV": 1.19, "excess_of_the_least_direct_gap_over_the_band_gap_by_G₀W₀_plus_r²SCAN's_shift_by_spin–orbit_coupling_in_eV": 0.24}, "structure": {"cell": {"a": 5.42, "b": 6.208, "c": 3.041}, "sites": [["Os", "2a", 0, 0, 0], ["As", "4g", 0.171, 0.3664, 0]], "relaxed_in": "r²SCAN", "starting_structure": "a measured one from the Crystallography Open Database"}, "notes_on_the_results": {"notes": ["Band gap in G₀W₀, with spin–orbit coupling: 0.95 eV, indirect, from a point near k = (0, 0.38, 0.17) to a point near k = (0, 0, 0.21). The least direct gap is 1.19 eV, at a point near k = (0.01, 0.25, 0.22). Here k is in the reciprocal axes of the conventional cell. Without the coupling the band gap is 0.98 eV. The steps and the error that follow are of that gap.", "In r²SCAN, G₀W₀'s two edge states lie 0.80 eV apart. With bare exact exchange in place of r²SCAN's exchange and correlation they would lie 5.6 eV apart, so screening takes back 4.6 eV. The quasiparticles' weights Z are 0.77 at the top and 0.77 at the bottom.", "Convergence: 128 k-points, with the screening and the empty bands cut off at 100 eV, give an unconverged 1.00 eV. Extrapolating the mesh, from 64 and 128 points, changes that by 0.00 eV. Extrapolating the basis, by runs with harder PAW files and cutoffs of up to 400 eV on a coarser mesh, and by a remainder that is fitted to higher cutoffs in small cells, changes it by −0.01 eV. An edge lies between the mesh's points, where the correction is interpolated. The numerical error is about ±0.08 eV, mostly from carrying the basis's effect from the coarser mesh to the edge states."], "on_the_method": {"caveats": ["An edge lies between the mesh's points, where the correction is interpolated. The numerical error is about ±0.08 eV, mostly from carrying the basis's effect from the coarser mesh to the edge states."], "uncertainty_of_the_calculation": {"band gap": "0.08 eV"}}}, "run_times": {"this_calculation": ["G₀W₀@r²SCAN quasiparticle energies with their ground state, 4 runs (6 atoms): from 4 s (6 k-points, 278 bands, 100 eV screening cutoff) to 14 s (64 k-points, 278 bands, 100 eV screening cutoff) on 4 vCPUs (AMD EPYC), summing to 38 s.", "G₀W₀@r²SCAN quasiparticle energies with their ground state, 2 runs (6 atoms): 13 s (128 k-points, 278 bands, 100 eV screening cutoff) and 35 s (6 k-points, 1,905 bands, 400 eV screening cutoff) on 16 vCPUs.", "r²SCAN single point with band energies, 2 runs (6 atoms, 224 k-points): 4 s (bands at 5 k-points) and 5 s (bands at 33 k-points) on 4 vCPUs (AMD EPYC).", "r²SCAN+SOC single point with band energies (6 atoms, 144 k-points, with a search for the band edges over many further k-points): 5 s on 16 vCPUs (AMD EPYC).", "Together these used 17 vCPU-minutes."]}}